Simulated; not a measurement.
{"series": "Responses to fields and strains: Wurtzites with 2 Ca on cation sites and 2 Hf on cation sites, in a cell of 48 formula units, stress-free", "what_changes": "the host", "about": "These values are gathered from the members' own records, and the series may have further members that aren't given here. A pair of members is compared in the methods that have both. The methods disagree on it if two put it in opposite orders, each by more than any stated margin, and it's otherwise too close to tell if one is within that margin. Signs are counted likewise. A percentage is null where the mean size is within the margin. Agreement between methods doesn't show that they're right.", "quantities": [{"quantity": "the wurtzite phase's static permittivity along c", "methods_and_checks": [{"for": ["AlN", "Al0.75Sc0.25N", "Al0.67Sc0.33N"], "about": "DFT, for one domain at 0 K, from structures that the learned potential PET-MAD proposed. Each functional has its own relaxations. Against measurements, the static permittivity of stress-free cells in r²SCAN+rVV10 had errors of −35 to +15% (9 values) in AlN and its alloys."}, {"for": ["GaN"], "about": "DFT, for one domain at 0 K, from structures that the learned potential PET-MAD proposed. Each functional has its own relaxations. Against measurements, the static permittivity of stress-free cells in r²SCAN+rVV10 had errors of +0 to +1% (2 values) in GaN."}], "members": [{"member": "AlN", "r²SCAN+rVV10": 10.11, "r²SCAN": 10.13, "PBEsol": 10.81, "LDA": 10.54, "HSE06": 10.11}, {"member": "GaN", "r²SCAN+rVV10": 11.22, "r²SCAN": 11.31, "PBEsol": 11.9, "LDA": 11.43, "HSE06": 10.96}, {"member": "Al0.75Sc0.25N", "r²SCAN+rVV10": 12.87, "r²SCAN": 12.9, "PBEsol": 13.82, "LDA": 13.59, "HSE06": 12.76}, {"member": "Al0.67Sc0.33N", "r²SCAN+rVV10": 13.54, "r²SCAN": 13.5, "PBEsol": 14.68, "LDA": 14.59, "HSE06": 13.36}], "agreement": {"margin": 0.05, "all methods": {"on_each_member's_sign": {"agree": 4, "disagree": 0}, "on_each_pair's_order": {"agree": 6, "disagree": 0}}, "r²SCAN against r²SCAN+rVV10": {"on_each_member's_sign": {"agree": 4, "disagree": 0}, "on_each_pair's_order": {"agree": 6, "disagree": 0}, "mean_difference": 0.025, "mean_absolute_difference_as_percent_of_the_mean_size": 0.4, "mean_absolute_difference_in_changes_between_members_as_percent_of_their_mean_size": 3.4}, "PBEsol against r²SCAN+rVV10": {"on_each_member's_sign": {"agree": 4, "disagree": 0}, "on_each_pair's_order": {"agree": 6, "disagree": 0}, "mean_difference": 0.868, "mean_absolute_difference_as_percent_of_the_mean_size": 7.3, "mean_absolute_difference_in_changes_between_members_as_percent_of_their_mean_size": 13.7}, "LDA against r²SCAN+rVV10": {"on_each_member's_sign": {"agree": 4, "disagree": 0}, "on_each_pair's_order": {"agree": 6, "disagree": 0}, "mean_difference": 0.603, "mean_absolute_difference_as_percent_of_the_mean_size": 5.0, "mean_absolute_difference_in_changes_between_members_as_percent_of_their_mean_size": 23.5}, "HSE06 against r²SCAN+rVV10": {"on_each_member's_sign": {"agree": 4, "disagree": 0}, "on_each_pair's_order": {"agree": 6, "disagree": 0}, "mean_difference": -0.137, "mean_absolute_difference_as_percent_of_the_mean_size": 1.2, "mean_absolute_difference_in_changes_between_members_as_percent_of_their_mean_size": 7.1}}}, {"quantity": "the wurtzite phase's e33, in C/m²", "methods_and_checks": [{"for": ["AlN", "Al0.75Sc0.25N", "Al0.67Sc0.33N"], "about": "DFT, for one domain at 0 K, from structures that the learned potential PET-MAD proposed. Each functional has its own relaxations. Against measurements, the constants e of stress-free cells in r²SCAN+rVV10 had errors of −13 to +24% (14 values) in AlN and its alloys."}, {"for": ["GaN"], "about": "DFT, for one domain at 0 K, from structures that the learned potential PET-MAD proposed. Each functional has its own relaxations. This quantity wasn't checked against measurements in GaN."}], "members": [{"member": "AlN", "r²SCAN+rVV10": 1.72, "r²SCAN": 1.67, "PBEsol": 1.8, "LDA": 1.87, "HSE06": 1.75}, {"member": "GaN", "r²SCAN+rVV10": 0.99, "r²SCAN": 0.93, "PBEsol": 0.95, "LDA": 1.02, "HSE06": 0.97}, {"member": "Al0.75Sc0.25N", "r²SCAN+rVV10": 2.3, "r²SCAN": 2.22, "PBEsol": 2.45, "LDA": 2.57, "HSE06": 2.31}, {"member": "Al0.67Sc0.33N", "r²SCAN+rVV10": 2.58, "r²SCAN": 2.47, "PBEsol": 2.8, "LDA": 3.0, "HSE06": 2.58}], "agreement": {"margin": 0.015, "all methods": {"on_each_member's_sign": {"agree": 4, "disagree": 0}, "on_each_pair's_order": {"agree": 6, "disagree": 0}}, "r²SCAN against r²SCAN+rVV10": {"on_each_member's_sign": {"agree": 4, "disagree": 0}, "on_each_pair's_order": {"agree": 6, "disagree": 0}, "mean_difference": -0.075, "mean_absolute_difference_as_percent_of_the_mean_size": 4.0, "mean_absolute_difference_in_changes_between_members_as_percent_of_their_mean_size": 3.7}, "PBEsol against r²SCAN+rVV10": {"on_each_member's_sign": {"agree": 4, "disagree": 0}, "on_each_pair's_order": {"agree": 6, "disagree": 0}, "mean_difference": 0.103, "mean_absolute_difference_as_percent_of_the_mean_size": 6.5, "mean_absolute_difference_in_changes_between_members_as_percent_of_their_mean_size": 15.9}, "LDA against r²SCAN+rVV10": {"on_each_member's_sign": {"agree": 4, "disagree": 0}, "on_each_pair's_order": {"agree": 6, "disagree": 0}, "mean_difference": 0.218, "mean_absolute_difference_as_percent_of_the_mean_size": 11.5, "mean_absolute_difference_in_changes_between_members_as_percent_of_their_mean_size": 24.1}, "HSE06 against r²SCAN+rVV10": {"on_each_member's_sign": {"agree": 4, "disagree": 0}, "on_each_pair's_order": {"agree": 6, "disagree": 0}, "mean_difference": 0.005, "mean_absolute_difference_as_percent_of_the_mean_size": 0.8, "mean_absolute_difference_in_changes_between_members_as_percent_of_their_mean_size": 3.0}}}, {"quantity": "the wurtzite phase's d33 with its plane clamped, in pm/V", "methods_and_checks": [{"for": ["AlN", "Al0.75Sc0.25N", "Al0.67Sc0.33N"], "about": "DFT, for one domain at 0 K, from structures that the learned potential PET-MAD proposed. Each functional has its own relaxations. Against measurements, the constants d of stress-free cells in r²SCAN+rVV10 had errors of −22 to +28% (9 values) in AlN and its alloys."}, {"for": ["GaN"], "about": "DFT, for one domain at 0 K, from structures that the learned potential PET-MAD proposed. Each functional has its own relaxations. This quantity wasn't checked against measurements in GaN."}], "members": [{"member": "AlN", "r²SCAN+rVV10": 5.26, "r²SCAN": 5.1, "PBEsol": 6.0, "LDA": 5.97, "HSE06": 5.39}, {"member": "GaN", "r²SCAN+rVV10": 2.9, "r²SCAN": 2.73, "PBEsol": 2.94, "LDA": 2.95, "HSE06": 2.85}, {"member": "Al0.75Sc0.25N", "r²SCAN+rVV10": 10.1, "r²SCAN": 9.71, "PBEsol": 12.08, "LDA": 12.33, "HSE06": 10.28}, {"member": "Al0.67Sc0.33N", "r²SCAN+rVV10": 13.6, "r²SCAN": 12.71, "PBEsol": 16.91, "LDA": 18.2, "HSE06": 13.57}], "agreement": {"margin": 0.05, "all methods": {"on_each_member's_sign": {"agree": 4, "disagree": 0}, "on_each_pair's_order": {"agree": 6, "disagree": 0}}, "r²SCAN against r²SCAN+rVV10": {"on_each_member's_sign": {"agree": 4, "disagree": 0}, "on_each_pair's_order": {"agree": 6, "disagree": 0}, "mean_difference": -0.402, "mean_absolute_difference_as_percent_of_the_mean_size": 5.1, "mean_absolute_difference_in_changes_between_members_as_percent_of_their_mean_size": 6.5}, "PBEsol against r²SCAN+rVV10": {"on_each_member's_sign": {"agree": 4, "disagree": 0}, "on_each_pair's_order": {"agree": 6, "disagree": 0}, "mean_difference": 1.52, "mean_absolute_difference_as_percent_of_the_mean_size": 19.1, "mean_absolute_difference_in_changes_between_members_as_percent_of_their_mean_size": 29.9}, "LDA against r²SCAN+rVV10": {"on_each_member's_sign": {"agree": 4, "disagree": 0}, "on_each_pair's_order": {"agree": 6, "disagree": 0}, "mean_difference": 1.9, "mean_absolute_difference_as_percent_of_the_mean_size": 23.8, "mean_absolute_difference_in_changes_between_members_as_percent_of_their_mean_size": 41.1}, "HSE06 against r²SCAN+rVV10": {"on_each_member's_sign": {"agree": 4, "disagree": 0}, "on_each_pair's_order": {"agree": 6, "disagree": 0}, "mean_difference": 0.0575, "mean_absolute_difference_as_percent_of_the_mean_size": 1.2, "mean_absolute_difference_in_changes_between_members_as_percent_of_their_mean_size": 2.3}}}, {"quantity": "the wurtzite phase's thickness coupling kt², in %", "methods_and_checks": [{"for": ["AlN", "Al0.75Sc0.25N", "Al0.67Sc0.33N"], "about": "DFT, for one domain at 0 K, from structures that the learned potential PET-MAD proposed. Each functional has its own relaxations. Against measurements, the coupling of stress-free cells in r²SCAN+rVV10 had errors of −4 to +94% (7 values) in AlN and its alloys."}, {"for": ["GaN"], "about": "DFT, for one domain at 0 K, from structures that the learned potential PET-MAD proposed. Each functional has its own relaxations. This quantity wasn't checked against measurements in GaN."}], "members": [{"member": "AlN", "r²SCAN+rVV10": 9.2, "r²SCAN": 8.7, "PBEsol": 10.1, "LDA": 10.7, "HSE06": 9.5}, {"member": "GaN", "r²SCAN+rVV10": 2.8, "r²SCAN": 2.5, "PBEsol": 2.6, "LDA": 2.9, "HSE06": 2.8}, {"member": "Al0.75Sc0.25N", "r²SCAN+rVV10": 16.9, "r²SCAN": 15.9, "PBEsol": 19.5, "LDA": 20.9, "HSE06": 17.4}, {"member": "Al0.67Sc0.33N", "r²SCAN+rVV10": 22.7, "r²SCAN": 20.8, "PBEsol": 26.7, "LDA": 29.7, "HSE06": 22.8}], "agreement": {"margin": 0.15, "all methods": {"on_each_member's_sign": {"agree": 4, "disagree": 0}, "on_each_pair's_order": {"agree": 6, "disagree": 0}}, "r²SCAN against r²SCAN+rVV10": {"on_each_member's_sign": {"agree": 4, "disagree": 0}, "on_each_pair's_order": {"agree": 6, "disagree": 0}, "mean_difference": -0.925, "mean_absolute_difference_as_percent_of_the_mean_size": 7.2, "mean_absolute_difference_in_changes_between_members_as_percent_of_their_mean_size": 7.9}, "PBEsol against r²SCAN+rVV10": {"on_each_member's_sign": {"agree": 4, "disagree": 0}, "on_each_pair's_order": {"agree": 6, "disagree": 0}, "mean_difference": 1.83, "mean_absolute_difference_as_percent_of_the_mean_size": 14.9, "mean_absolute_difference_in_changes_between_members_as_percent_of_their_mean_size": 21.2}, "LDA against r²SCAN+rVV10": {"on_each_member's_sign": {"agree": 4, "disagree": 0}, "on_each_pair's_order": {"agree": 6, "disagree": 0}, "mean_difference": 3.15, "mean_absolute_difference_as_percent_of_the_mean_size": 24.4, "mean_absolute_difference_in_changes_between_members_as_percent_of_their_mean_size": 34.4}, "HSE06 against r²SCAN+rVV10": {"on_each_member's_sign": {"agree": 4, "disagree": 0}, "on_each_pair's_order": {"agree": 6, "disagree": 0}, "mean_difference": 0.225, "mean_absolute_difference_as_percent_of_the_mean_size": 1.7, "mean_absolute_difference_in_changes_between_members_as_percent_of_their_mean_size": 2.5}}}, {"quantity": "the wurtzite phase's C33, in GPa", "methods_and_checks": [{"for": ["AlN", "Al0.75Sc0.25N", "Al0.67Sc0.33N"], "about": "DFT, for one domain at 0 K, from structures that the learned potential PET-MAD proposed. Each functional has its own relaxations. Against measurements, the stiffness of stress-free cells in r²SCAN+rVV10 had errors of −16 to +14% (19 values) in AlN and its alloys."}, {"for": ["GaN"], "about": "DFT, for one domain at 0 K, from structures that the learned potential PET-MAD proposed. Each functional has its own relaxations. Against measurements, the stiffness of stress-free cells in r²SCAN+rVV10 had errors of −2 to +5% (5 values) in GaN."}], "members": [{"member": "AlN", "r²SCAN+rVV10": 327.0, "r²SCAN": 327.0, "PBEsol": 300.0, "LDA": 314.0, "HSE06": 324.0}, {"member": "GaN", "r²SCAN+rVV10": 343.0, "r²SCAN": 340.0, "PBEsol": 324.0, "LDA": 346.0, "HSE06": 342.0}, {"member": "Al0.75Sc0.25N", "r²SCAN+rVV10": 228.0, "r²SCAN": 229.0, "PBEsol": 203.0, "LDA": 209.0, "HSE06": 225.0}, {"member": "Al0.67Sc0.33N", "r²SCAN+rVV10": 190.0, "r²SCAN": 194.0, "PBEsol": 165.0, "LDA": 165.0, "HSE06": 190.0}], "agreement": {"margin": 1.5, "all methods": {"on_each_member's_sign": {"agree": 4, "disagree": 0}, "on_each_pair's_order": {"agree": 6, "disagree": 0}}, "r²SCAN against r²SCAN+rVV10": {"on_each_member's_sign": {"agree": 4, "disagree": 0}, "on_each_pair's_order": {"agree": 6, "disagree": 0}, "mean_difference": 0.5, "mean_absolute_difference_as_percent_of_the_mean_size": 0.7, "mean_absolute_difference_in_changes_between_members_as_percent_of_their_mean_size": 3.9}, "PBEsol against r²SCAN+rVV10": {"on_each_member's_sign": {"agree": 4, "disagree": 0}, "on_each_pair's_order": {"agree": 6, "disagree": 0}, "mean_difference": -24.0, "mean_absolute_difference_as_percent_of_the_mean_size": 8.8, "mean_absolute_difference_in_changes_between_members_as_percent_of_their_mean_size": 4.3}, "LDA against r²SCAN+rVV10": {"on_each_member's_sign": {"agree": 4, "disagree": 0}, "on_each_pair's_order": {"agree": 6, "disagree": 0}, "mean_difference": -13.5, "mean_absolute_difference_as_percent_of_the_mean_size": 5.5, "mean_absolute_difference_in_changes_between_members_as_percent_of_their_mean_size": 16.1}, "HSE06 against r²SCAN+rVV10": {"on_each_member's_sign": {"agree": 4, "disagree": 0}, "on_each_pair's_order": {"agree": 6, "disagree": 0}, "mean_difference": -1.75, "mean_absolute_difference_as_percent_of_the_mean_size": 0.6, "mean_absolute_difference_in_changes_between_members_as_percent_of_their_mean_size": 2.0}}}]}